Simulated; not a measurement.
{"formula": "C6H7NO2S", "space_group": "Pc", "property": "relaxed structure and formation energy", "method": {"name": "r²SCAN+rVV10", "program": "dft", "known_error": "On molecular and organic crystals with hydrogen in our tests, none with a Hubbard U, it put 14 formation energies 0.1 eV per atom below their measured enthalpies, and made volumes 5% too small, on average. Its competing phases and elements may have used any of our builds. Put on one zero, their energies agreed within 0.13 meV per atom in nine of ten, but about one magnetic run in fifty ended in another state."}, "notes": ["The hull is built from a list of measured and predicted phases of these elements, in the same method. Most of those were relaxed by a learned potential and then loosely by DFT, which in a few left the potential's cell as it was.", "The formation energy leaves out zero-point energy, which matters with so much hydrogen, and in our tests those of compounds rich in N–H bonds lay 0.06 to 0.19 eV per atom below their measured enthalpies.", "The cohesive energy is relative to free atoms, and not to free molecules.", "An organic compound can lie far above the hull and still keep, since its bonds change only over high barriers.", "The groups are judged by their atoms' distances, and leave out bonds to metals.", "A label such as C1 counts that element's sites, in the structure's order.", "The formation energy is relative to graphite, H₂ molecules, O₂ molecules, N₂ molecules and orthorhombic S₈.", "In a crystal of molecules, the gap in r²SCAN+rVV10 was typically 35 to 45% narrower than by G₀W₀ in our tests."], "caution": "Some of these results are doubtful; see the notes after them.", "values": {"formation_energy_eV_per_atom": -0.257, "energy_above_hull_meV_per_atom": 222, "cohesive_energy_eV_per_atom": 4.74, "band_gap_eV": 4.17, "gap_is_direct": true, "least_direct_gap_eV": 4.17, "density_g_per_cm3": 1.61, "volume_Å3_per_atom": 9.55, "magnetic_order": "none", "covalent_groups_of_non_metals_per_formula_unit": {"C6H7NO2S": 1}, "dimensions_of_bonding": 0, "is_polar": true, "nearest_neighbours_Å": {"H–N": 1.02, "C–H": 1.08, "C–C": 1.39, "O–S": 1.44}, "neighbours": {"C1, C2, C3, C4 and C5": "1 H at 1.08 to 1.09 Å and 2 C at 1.39 Å (C–C–C 119 to 120°)", "C6": "2 C at 1.39 Å (122° apart) and 1 S at 1.77 Å", "H1, H2, H3, H6 and H7": "1 C at 1.08 to 1.09 Å", "H4": "1 N at 1.02 Å, facing 1 O at 2.19 Å (N–H···O 144°)", "H5": "1 N at 1.02 Å, facing 1 O at 2.39 Å (N–H···O 157°)", "O1 and O2": "1 S at 1.44 Å", "N": "2 H at 1.02 Å (111° apart) and 1 S at 1.63 Å", "S": "2 O at 1.44 Å (118° apart), 1 N at 1.63 Å and 1 C at 1.77 Å"}, "lowest_mixture_of_other_formulas": [{"formula": "C", "share_of_atoms": 0.343}, {"formula": "H2O", "space_group": "R-3", "share_of_atoms": 0.235, "formation_energy_eV_per_atom": -1.067, "structure_is_from": "the Materials Project"}, {"formula": "(NH4)2CO3·H2O", "space_group": "Pnma", "share_of_atoms": 0.167, "formation_energy_eV_per_atom": -0.855, "structure_is_from": "OQMD"}, {"formula": "(NH4)2S5", "space_group": "P2_1/c", "share_of_atoms": 0.147, "formation_energy_eV_per_atom": -0.3, "structure_is_from": "the Materials Project"}, {"formula": "(NH4)2S", "space_group": "Fm-3m", "share_of_atoms": 0.108, "formation_energy_eV_per_atom": -0.377, "structure_is_from": "OQMD"}], "energy_above_that_mixture_meV_per_atom": 222}, "measured": ["Measured at 295 K: a = 8.304 Å, b = 5.534 Å, c = 8.237 Å and β = 111.36° (Acta Crystallographica E, 2007; COD 2213750). The relaxed volume is 7.8% smaller. In the measured cell, the relaxed fractional coordinates put the farthest atom 0.57 Å from its measured place. One S atom's 2 nearest O in the measured crystal lie at a mean of 1.40 Å, and in the relaxed one the same atoms lie at a mean of 1.44 Å. Either the calculation or the measurement may be at fault, since published coordinates are often much less sure than the cell.", "Measured: volume 10.37 Å³/atom (295 K, diffraction)."], "structure": {"cell": {"a": 8.065, "b": 4.902, "c": 8.644, "beta": 108.08}, "sites": [["C", "2a", 0, 0.0329, 0], ["C", "2a", 0.0053, 0.4161, 0.8229], ["C", "2a", 0.1729, 0.0831, 0.0884], ["C", "2a", 0.1783, 0.4634, 0.9124], ["C", "2a", 0.2614, 0.2991, 0.0449], ["C", "2a", 0.918, 0.2006, 0.8684], ["H", "2a", 0.2486, 0.3701, 0.379], ["H", "2a", 0.2391, 0.0484, 0.6898], ["H", "2a", 0.3959, 0.3391, 0.1143], ["H", "2a", 0.5999, 0.4838, 0.8774], ["H", "2a", 0.5978, 0.1863, 0.974], ["H", "2a", 0.9294, 0.1362, 0.5303], ["H", "2a", 0.9385, 0.4559, 0.2203], ["O", "2a", 0.6532, 0.275, 0.607], ["O", "2a", 0.6674, 0.152, 0.2632], ["N", "2a", 0.5797, 0.2784, 0.8643], ["S", "2a", 0.6962, 0.1388, 0.7622]], "relaxed_in": "r²SCAN+rVV10", "before_relaxation": {"source": "a measured one from the Crystallography Open Database", "space_group": "Pc", "cell": {"a": 8.304, "b": 5.534, "c": 8.237, "beta": 111.36}, "sites": [["C", "2a", 0, 0.0497, 0], ["C", "2a", 0.0018, 0.4198, 0.8482], ["C", "2a", 0.171, 0.081, 0.0931], ["C", "2a", 0.1709, 0.4489, 0.9435], ["C", "2a", 0.2591, 0.283, 0.069], ["C", "2a", 0.9185, 0.2113, 0.8764], ["H", "2a", 0.229, 0.417, 0.4241], ["H", "2a", 0.2304, 0.0355, 0.6744], ["H", "2a", 0.3753, 0.3066, 0.1365], ["H", "2a", 0.5932, 0.4237, 0.8827], ["H", "2a", 0.6189, 0.173, 0.9575], ["H", "2a", 0.9406, 0.0812, 0.5216], ["H", "2a", 0.9415, 0.4656, 0.266], ["O", "2a", 0.654, 0.3249, 0.6041], ["O", "2a", 0.6689, 0.0728, 0.2265], ["N", "2a", 0.5866, 0.266, 0.8626], ["S", "2a", 0.6979, 0.1775, 0.7512]]}}, "notes_on_the_results": {"notes": ["DFT reaches this structure both by itself and after a learned potential has taken the relaxation's first steps. No distortion of lower symmetry was looked for, except any that an order of spins or orbitals brings, so the crystal may be unstable against one.", "The crystal's relaxation moved far from the starting structure.", "Its volume ends 8% smaller and its cell's b ends 11% shorter than in the measured structure from which it began. The calculation leaves out thermal and zero-point expansion.", "The strongest bonds, judged by their lengths, form separate C₆H₇O₂NS groups, and the shortest contact between those is H–O at 2.19 Å. Between atoms other than H it is O–N at 2.96 Å.", "Another structure of this formula, a measured one (COD 2018597) in space group P2_1/c, made of separate C₆H₇O₂NS molecules whose atoms are bonded differently, lies 58 meV per atom below the crystal. That structure has a formation energy of −0.314 eV per atom and 9.6 Å³ per atom, and is listed with 68 atoms in its primitive cell. On its own mesh of k-points, that structure's gap is 3.2 eV in r²SCAN+rVV10.", "No moments survive from a start with parallel spins.", "The band gap is direct, at the zone-boundary point k = (0.5, 0.5, 0). The conduction bands are as low at a point near k = (0.5, 0.4, 0), to within 0.01 eV. Here k is in the reciprocal axes of the conventional cell."]}, "run_times": {"relaxation_and_ground_state": ["The learned potential PET-MAD, first guess at the structure, which DFT may not use (34 atoms): 44 s on 4 vCPUs (AMD EPYC).", "r²SCAN+rVV10 single point, 2 runs (34 atoms, spin-polarised): 23 s (24 k-points) and 27 s (32 k-points) on 16 vCPUs (Intel Xeon).", "r²SCAN+rVV10 relaxation, 6 runs (34 atoms): from 10 s (24 k-points, 2 steps) to 47 s (16 k-points, 13 steps) on 16 vCPUs (Intel Xeon), summing to 2.4 min.", "r²SCAN+rVV10 single point with band energies, 3 runs (34 atoms, 32 k-points): from 11 s (bands at 10 k-points) to 43 s (bands at 90 k-points) on 16 vCPUs (Intel Xeon), summing to 89 s.", "Together these used 78 vCPU-minutes."]}}